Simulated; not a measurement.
{"formula": "MgRhF6", "space_group": "R-3", "property": "surface energy and band edges", "of": {"face": "(0 0 0 1)", "terminations": ["3 F, with Rh at 1.12 Å beneath it as cut", "Mg, with 3 F at 1.14 Å beneath it as cut"]}, "method": {"name": "r²SCAN on a slab, with HSE06 for the band edges that are marked so", "program": "dft", "known_error": "Magnets with a gap are untested, and on ten faces of other crystals ionisation energies were on average 0.8 eV too low in r²SCAN and 0.4 eV off in HSE06, and up to 1.7 and 1.1 too low."}, "notes": ["Those differ slightly, which adds to the error of any difference between the runs, and can by itself fail a check.", "The slab was started in the crystal's magnetic order, and no other was tried at the face.", "The band edges given are the crystal's own.", "The surface stress is rough: in our test on one face of a metal, it went from 0.8 to 1.9 N/m with the mesh and the thickness.", "The moments are sizes, for each element's outermost atoms, however deep those lie. Each is within a sphere whose radius is about 0.4 of its atom's shortest bond, so a change in that bond at the face changes the value by that alone.", "The cut breaks 13.9 Mg–F (1.99 Å) bonds per nm², for the two new faces together.", "The slab's two sides differ, so its energy and stress are their means, and any pair of numbers is in the order of the terminations.", "The slab's atoms weren't shaken in DFT, so any distortion that orders the orbitals at the face may have been missed. In our tests with a U on six faces whose ions have a choice of orbitals, shaking lowered two surface energies, by 12 and 23%.", "The slab is bare and stoichiometric. A learned potential (PET-OMat) chose its cut and starting positions, from which r²SCAN relaxed it, with its middle held. A reconstruction may have been missed.", "The remaining notes are on the crystal's structure and ground state.", "r²SCAN can choose the wrong magnetic order, or give one to a crystal that really has none."], "caution": "Some of these results are doubtful; see the notes after them.", "structure": {"cell": {"a": 4.995, "c": 13.551}, "sites": [["Mg", "3a", 0, 0, 0], ["Rh", "3b", 0, 0, 0.5], ["F", "18f", 0.0089, 0.3706, 0.2491]], "relaxed_in": "r²SCAN", "starting_structure": "a calculated one from the Materials Project", "slab": {"atoms": 40, "thickness_A": 22.6, "surface_cell": {"a": 5.0, "b": 5.0, "gamma": 120.0}}}, "values": {"mean_surface_energy_J_per_m2": 0.62, "ionisation_energy_eV": [9.12, 8.74], "electron_affinity_eV": [8.79, 8.41], "ionisation_energy_hse06_eV": [10.37, 11.37], "electron_affinity_hse06_eV": [8.18, 9.18], "work_function_eV": [8.9, 8.51], "mean_tensile_surface_stress_averaged_over_directions_N_per_m": -1.1, "outer_atoms_move_out_from_slab_middle_A": [{"F": -0.06}, {"Mg": -2.15}], "moment_within_spheres_of_topmost_atoms_μB": [{"Rh": 0.94}, {"Rh": 0.06}], "their_moment_within_spheres_in_the_crystal_μB": [{"Rh": 0.58}, {"Rh": 0.58}]}, "ground_state": {"method": "r²SCAN", "program": "dft", "energy_above_hull_meV_per_atom": 0, "magnetic_order": "ferromagnetic", "kind_of_order_is_decided_in_this_method": false}, "notes_on_the_results": {"notes": ["Relaxing forms new Mg–F bonds of 2.04 Å in place of severed ones.", "It moves Mg atoms by up to 2.1 Å, so the values are of a face that has rearranged, and may no longer end as it was cut.", "The slab has no gap. That may be because its faces have states of their own or charge passes between them, but also because its d or f electrons have filled other orbitals than in the crystal, so all its values are doubtful.", "HSE06 was run on a mesh that is coarse for a slab with no gap, so its band edges are less sure.", "HSE06 changes the step in potential across the face by 1.3 eV, far more than usual, so its band edges are less sure.", "Another cut of this face gives 0.5 J/m².", "The remaining notes are on the crystal's structure and ground state.", "The magnetic order is undecided, since the lowest states are too close to rank with confidence.", "The gap depends on the order: in r²SCAN and on the same k-points, another state, with opposed spins and no net moment, has a gap that is 0.11 eV wider.", "Without a U, the gap in r²SCAN of a compound with moments on an open d shell can be several times too narrow.", "The ground state leaves out spin–orbit coupling, which is strong on Rh, and can change or remove the moments, and with them the order and any gap."]}, "run_times": {"this_property": ["The learned potential PET-OMat, first guess at the structure, which DFT may not use (8 atoms): 13 s on 4 vCPUs (AMD EPYC).", "The learned potential PET-OMat, screening and relaxations of candidate slabs, 3 runs (at most 96 atoms): from 92 s (1 face) to 6.8 min (14 faces) on 16 vCPUs, summing to 10 min.", "r²SCAN relaxation in a fixed cell, 14 runs (spin-polarised, cell with vacuum): from 25 s (24 atoms, 25 k-points, 6 steps) to 4.7 min (80 atoms, 35 k-points, 6 steps) on 16 vCPUs, summing to 28 min.", "r²SCAN single point, 20 runs (spin-polarised): from 24 s (24 atoms, 20 k-points, cell with vacuum) to 9.7 min (40 atoms, 121 k-points, cell with vacuum) on 16 vCPUs, summing to 55 min.", "r²SCAN single point, 2 runs (8 atoms, spin-polarised): 19 s (324 k-points) and 27 s (288 k-points) on 4 vCPUs (AMD EPYC).", "r²SCAN single point with band energies, 4 runs (spin-polarised, cell with vacuum): from 2.5 min (40 atoms, 121 k-points, bands at 14 k-points) to 9.5 min (80 atoms, 77 k-points, bands at 29 k-points) on 16 vCPUs (AMD EPYC), summing to 23 min.", "r²SCAN single point with band energies, 2 runs (8 atoms, bands at 1 k-point, spin-polarised): 6 s (81 k-points) and 12 s (6×6×6 k-mesh) on 4 vCPUs (AMD EPYC).", "HSE06 single point with band energies (8 atoms, 81 k-points, bands at 4 k-points, spin-polarised): 19 s on 16 vCPUs (AMD EPYC).", "HSE06 single point, 2 runs (24 atoms, spin-polarised, cell with vacuum): 25 min (20 k-points) and 84 min (25 k-points) on 16 vCPUs (AMD EPYC).", "r²SCAN single point, 2 runs (24 atoms, spin-polarised, cell with vacuum): 68 s (25 k-points) and 7.7 min (121 k-points) on 16 vCPUs (AMD EPYC).", "HSE06 single point, unfinished, 2 runs (48 atoms, spin-polarised, cell with vacuum): 5.0 h (12 k-points) and 5.6 h (15 k-points) on 16 vCPUs (AMD EPYC).", "Together these used 233 vCPU-hours.", "These runs were for 5 cuts of its faces together."]}}